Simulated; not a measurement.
{"formula": "TlCuThSe3", "space_group": "Cmcm", "property": "point defect", "of": {"defect": "interstitial Se"}, "method": {"name": "HSE06 supercell at one k-point, with the atoms held where r²SCAN+rVV10 left them after a search in PBEsol, and corrected for its size", "program": "VASP 6.6.1, with our DFT code for the band gap and the permittivities, and pydefect 0.10.1 for the correction"}, "notes": ["Charges from 0 to −2 were calculated, in a supercell of 48 atoms whose images lie 9.5 Å apart. There, at one mean-value k-point, away from Γ, VASP relaxed nine defect structures with PBEsol, and then, with r²SCAN+rVV10, the best at each charge that the defect held. A relaxation stops, often at its first step in the second functional, once it is predicted to gain under 4 meV more in the first or 8 meV in the second, and that gain is counted. One that runs out of steps may have up to 50 meV left. The size correction (after Kumagai and Oba) uses a static permittivity of 15 to 21 by axis.", "Only its likeliest places were calculated, so a lower one may have been missed. Only the nearest neighbours are listed, so longer bonds may be left out.", "The remaining notes are on the crystal's structure and ground state.", "r²SCAN+rVV10 puts Cu's and Ag's filled d levels too high, so such a compound's gap is typically 0.6 to 1.1 eV too narrow, and can close."], "values": {"host_band_gap_eV": 2.26, "stable_charges": [0, -2], "further_charges_may_be_stable": true, "transition_levels": [{"charges": "0/-2", "above_valence_band_eV": 1.87, "below_conduction_band_eV": 0.38}]}, "structure": {"cell": {"a": 4.173, "b": 14.232, "c": 10.887}, "sites": [["Tl", "4c", 0, 0.2518, 0.25], ["Cu", "4c", 0, 0.5343, 0.25], ["Th", "4a", 0, 0, 0], ["Se", "4c", 0, 0.9328, 0.25], ["Se", "8f", 0, 0.367, 0.5664]], "relaxed_in": "r²SCAN+rVV10", "starting_structure": "a measured one from the Crystallography Open Database"}, "ground_state": {"method": "r²SCAN+rVV10", "program": "our DFT code", "energy_above_hull_meV_per_atom": 0, "magnetic_order": "none"}, "notes_on_the_results": {"notes": ["VASP then ran HSE06 on four of the defect's structures and on the perfect cell, with the atoms held. Those are the states that were stable in r²SCAN or might become so, and the hybrid hasn't tested any other charge. The valence-band top is the perfect cell's highest level, moved by r²SCAN's step from its k-point to the true top, and the gap of 2.3 eV is HSE06's by our DFT code. These values leave out spin–orbit coupling, which narrows the ground state's gap by 0.02 eV.", "As the Fermi level rises through the gap, the defect's charge goes from 0 to −2. (0/−2) lies 1.87 eV above the valence-band top and 0.38 eV below the conduction-band bottom. It takes more than one electron at once (negative U), and there the charge −1 lies 0.22 eV higher. No positive state was found to be stable in the gap.", "Counting from the valence-band top, the study from r²SCAN+rVV10's energies, in the same gap, has (0/−2) at 1.86 eV.", "At a charge of −2, it has 1 Th at 2.79 Å, 4 Se at 2.89 to 3.23 Å and 3 Tl at 2.92 to 3.10 Å. At a charge of 0, it has 1 Cu at 2.40 Å, 1 Se at 2.41 Å, 2 Th at 3.01 Å and 1 Tl at 3.03 Å, and one Se atom has moved 1.2 Å away from it.", "Much of the conduction-band bottom lies on Th, whose 5f levels r²SCAN+rVV10 misplaces, so the defect's levels are less sure than usual. No run was made at a positive charge, since the search stops where PBEsol shows no level of the defect's own for more holes, so such a state isn't ruled out. Not every starting structure settled in the search for a distortion that traps a hole at a charge of −2, so a lower state at a charge of −1 may have been missed."], "on_the_method": {"known_error": "This sort of defect wasn't checked systematically, but donors' levels deeper than 0.1 eV were 0.3 eV from measured ones on average, and anion vacancies' 0.5 eV."}}, "run_times": {"this_property": ["Our DFT code, r²SCAN single point, 2 runs (12 atoms): 15 s (48 k-points) and 26 s (144 k-points) on 4 vCPUs (AMD EPYC).", "Our DFT code, r²SCAN single point with band energies (12 atoms, 48 k-points, bands at 52 k-points): 11 s on 16 vCPUs (AMD EPYC).", "Our DFT code, r²SCAN single point with band energies (12 atoms, 48 k-points, bands at 16 k-points): 23 s on 4 vCPUs (AMD EPYC).", "Our DFT code, HSE06 single point with band energies (12 atoms, 48 k-points, bands at 2 k-points): 3.6 min on 16 vCPUs (Intel Xeon).", "Our DFT code, r²SCAN single point with band energies (12 atoms, 81 k-points, bands at 4 k-points): 17 s on 4 vCPUs (Intel Xeon).", "Our DFT code, r²SCAN DFPT Γ-point phonons, permittivity and Born charges with their ground state (12 atoms, 81 k-points, further k-points of its own for the field's response): 50 s on 16 vCPUs (AMD EPYC).", "pydefect, finite-size charge corrections, 20 runs: 1 to 7 s each on 4 vCPUs, summing to 56 s.", "Its runs, timed or not, include those on the perfect crystal, and the semilocal search for the defect's structures."]}}